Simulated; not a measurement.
{"title": "On CaF₂(111), one Ca atom takes 1 CH₃COO in exchange for the surface's halide", "sort": "ligand exchange", "process": "A model of a step in thermal atomic layer etching. Materials and reagents are varied systematically, so this pair needn't be a known or workable etch.", "surface": "CaF₂(111). The reacting atom is one of the top Ca atoms, chosen for its low coordination. It starts with 7 F as neighbours, of which no F is terminal.", "notation": "Each energy is that of its equation's right side less the left, so it's negative where energy is released. What isn't in square brackets is a gas.", "series": [{"series": "On fluorides and fluorinated surfaces, a metal atom takes 1 CH₃COO in exchange for the surface's halide", "what_changes": "the surface", "here": "CaF₂(111)"}, {"series": "On the (111) face of a fluorite difluoride, a metal atom takes 1 CH₃COO in exchange for the surface's halide", "what_changes": "the compound", "here": "CaF₂"}, {"series": "On CaF₂(111), one Ca atom takes 1 of an anionic ligand in exchange for the surface's halide", "what_changes": "the ligand", "here": "CH₃COO"}, {"series": "On CaF₂(111), one Ca atom takes one CH₃COO after another", "what_changes": "their number", "here": 1}], "method": {"slab": "The slab was cut from the crystal, at r²SCAN+rVV10's lattice, as a stoichiometric and nonpolar one whose ending the learned potential PET-MAD chose. Both its sides were relaxed in r²SCAN+rVV10 before its lowest atoms were held. For this record DFT relaxed all but the 24 held atoms of the slab's 108 (Ca₃₆F₇₂), in a periodic cell of 13.27 by 13.27 Å at 60° (1.52 nm²) that is 27.5 Å high.", "dft": "Plane-wave PAW DFT in our DFT code, with a cutoff of 570 eV (around which the plane waves fade out), the Γ point alone, Gaussian smearing of 0.02 eV and a dipole correction. Each gas is one molecule in a box, at the same cutoff. Structures were converged on r²SCAN+rVV10's own forces, to 0.03 eV/Å unless a doubt says otherwise, by our optimiser, in which a learned potential only chooses the next point. Each energy is then a single point with a search for lower electronic states, magnetic ones included. The values in HSE06-D3(BJ), rev-vdW-DF2, RPBE and ωB97M-V are such single points on r²SCAN+rVV10's structures, and not those methods' own minima or saddles. RPBE has no dispersion term, so can put a state that dispersion binds, as it does a large adsorbed molecule, far too high.", "search": "Each changed surface was searched with the potential PET-MAD-S 1.6, learned from r²SCAN without spin, with D3(BJ) added, in 144 to 480 relaxations from random starts, short hot dynamics, ligands placed anew and hops of anions. Only forms in which every ligand is whole and bonded to the reacting atom, and no other metal atom has moved by over 1.6 Å, were counted. Those counts include a deeper search, from new starts and with more moves of anions, for the surface without its Ca atom and 2 F. The vacancy was also searched without the limit on moves, which gained 0.1 eV at most. Molecules' shapes and spins were searched with the learned potential OrbMol-v2. DFT relaxed the lowest one or few of each, and its own lowest is given. A lower form may exist.", "crystal": "The bulk crystal is CaF₂ in the space group Fm-3m, relaxed in r²SCAN+rVV10, with a 7×7×7 mesh of k-points."}, "known_errors": ["This sort missed our check against the temperatures at which chlorosilanes and TiCl₄ begin to etch fluoride powders, which tests only an order. Over 17 cases, the energy of an atom's whole removal from one flat face in r²SCAN+rVV10 put 28 of 38 like pairs (74%) in the measured order, where the mark was 75% and chance gives 50%. Those cases rest on seven slabs, and no other ligand or sort of surface was tested.", "A search with twice the effort and another seed led DFT to a form of one of the changed surfaces over 0.1 eV lower in 11 of 46 repeated cases (by up to 1.33 eV). Those repeats were made without any deeper search. On halides, slabs with 1.5 to 2.1 times the atoms changed 12 cases' energies by 0.076 eV on average (2.1% of their mean size), and by at most 0.22. VASP, on the same structures and where it found the same total moments, changed 26 cases' energies by 0.035 eV on average (1.3% of their mean size), and by at most 0.18. A finer k-mesh changed 24 cases' energies by 0.007 eV on average (0.2% of their mean size), and by at most 0.08.", "With two or more ligands on the atom, one search alone can miss a far lower form. ", "Molecules and crystals passed our check of the changes between like cases, against measured or tabulated enthalpies, which include the vibrations that these energies lack. r²SCAN+rVV10's mean errors, with their shares of the enthalpies' mean size, were 0.17 eV (5%) for 19 sublimations of halides, 0.10 eV (9%) for 13 gaseous dimers and adducts, 0.31 eV (33%) for 9 gas reactions that each exchange two to four F for Cl (half of it from InF₃ alone) and 0.33 eV (35%) for 4 reactions that form gaseous acetylacetonates. In the first two groups its values mostly lie above the enthalpies. On r²SCAN+rVV10's structures the four shares were 4, 8, 50 and 52% in HSE06-D3(BJ); 11, 10, 39 and 46% in rev-vdW-DF2; 43, 42, 41 and 53% in RPBE; 4, 5, 35 and 24% in ωB97M-V.", "Energies are electronic ones, extrapolated to no smearing, with no zero-point, thermal or entropy terms and no spin–orbit coupling. They hold for this slab and coverage, and the slab's size wasn't varied for this case.", "These are differences between minima. No barrier was calculated, nor any decomposition of the ligands, and each gas is the one written molecule, though some would condense or form larger ones."], "values": [{"quantity": "energy to take up the last ligand from its acid", "definition": "[the starting surface] + CH₃COOH → [the surface with 1 CH₃COO on its Ca atom and 1 F fewer] + HF", "eV": {"r²SCAN+rVV10": 0.14, "HSE06-D3(BJ)": 0.04, "rev-vdW-DF2": 0.18, "RPBE": 0.48, "ωB97M-V": 0.12}, "agreement": "The 4 methods with dispersion agree on the sign, and span 0.14 eV, or 100% of r²SCAN+rVV10's value. RPBE, without dispersion, has the same sign as r²SCAN+rVV10."}, {"quantity": "energy for the atom to leave with its ligands", "definition": "[the surface with 1 CH₃COO on its Ca atom and 1 F fewer] → [the surface without its Ca atom and 2 F] + CaF(CH₃COO)", "eV": {"r²SCAN+rVV10": 5.99, "HSE06-D3(BJ)": 5.97, "rev-vdW-DF2": 5.39, "RPBE": 3.99, "ωB97M-V": 6.09}, "agreement": "The 4 methods with dispersion agree on the sign, and span 0.70 eV, or 12% of r²SCAN+rVV10's value. RPBE, without dispersion, has the same sign as r²SCAN+rVV10."}, {"quantity": "energy for the atom to leave as its plain halide", "definition": "[the starting surface] → [the surface without its Ca atom and 2 F] + CaF₂", "eV": {"r²SCAN+rVV10": 6.55, "HSE06-D3(BJ)": 6.46, "rev-vdW-DF2": 5.92, "RPBE": 4.75, "ωB97M-V": 6.66}, "agreement": "The 4 methods with dispersion agree on the sign, and span 0.74 eV, or 11% of r²SCAN+rVV10's value. RPBE, without dispersion, has the same sign as r²SCAN+rVV10."}, {"quantity": "energy of the whole removal from this site", "definition": "[the starting surface] + CH₃COOH → [the surface without its Ca atom and 2 F] + CaF(CH₃COO) + HF", "eV": {"r²SCAN+rVV10": 6.13, "HSE06-D3(BJ)": 6.01, "rev-vdW-DF2": 5.57, "RPBE": 4.47, "ωB97M-V": 6.21}, "agreement": "The 4 methods with dispersion agree on the sign, and span 0.64 eV, or 10% of r²SCAN+rVV10's value. RPBE, without dispersion, has the same sign as r²SCAN+rVV10."}, {"quantity": "energy of the whole removal from the bulk crystal", "definition": "[one Ca atom's share of the bulk crystal] + CH₃COOH → CaF(CH₃COO) + HF", "eV": {"r²SCAN+rVV10": 4.2, "HSE06-D3(BJ)": 4.12, "rev-vdW-DF2": 3.78, "RPBE": 2.92, "ωB97M-V": 4.15}, "agreement": "The 4 methods with dispersion agree on the sign, and span 0.42 eV, or 10% of r²SCAN+rVV10's value. RPBE, without dispersion, has the same sign as r²SCAN+rVV10."}], "states": {"about": "All of these are r²SCAN+rVV10's, unless a key names another method. An atom's number is its place in the cell, and a bonded neighbour is any atom within about 1.3 times the sum of the covalent radii. A slab's gap and edges are those of the whole thin slab at its k-points, surface states and underside included, so they aren't the material's own. Where a molecule has no bound empty level, its LUMO is a state of its box. The dipole is the whole cell's, and is positive where its positive end is on top. Numbers differ from state to state. Positions are those of the reacting atom, its ligands and their bonded neighbours, or of the atoms around a vacancy, with the vacuum along +z.", "each": [{"state": "the starting surface", "formula": "Ca₃₆F₇₂", "bonded_neighbours_Å": {"Ca16": "F64 2.33, F96 2.35, F65 2.35, F86 2.35, F84 2.35, F67 2.35, F87 2.35"}, "bonds_that_tie_it_to_the_surface_Å": {"Ca16": [2.33, 2.35, 2.35, 2.35, 2.35, 2.35, 2.35]}, "bader_charges_e": {"Ca16": 1.7}, "gap_eV": {"r²SCAN+rVV10": 7.54, "HSE06-D3(BJ)": 8.63}, "band_edges_from_the_vacuum_eV": {"r²SCAN+rVV10": {"highest_filled": -8.5, "lowest_empty": -0.96}, "HSE06-D3(BJ)": {"highest_filled": -9.56, "lowest_empty": -0.93}}, "dipole_e_Å": 0.03, "positions_Å": "Ca16 9.95 9.58 13.05; F64 9.95 9.58 10.71; F65 7.74 9.58 12.25; F67 11.06 7.66 12.26; F84 11.06 11.49 12.26; F86 8.85 7.66 13.84; F87 12.16 9.58 13.84; F96 8.85 11.49 13.85"}, {"state": "the surface with 1 CH₃COO on its Ca atom and 1 F fewer", "formula": "Ca₃₆C₂H₃O₂F₇₁", "other_starts_relaxed_by_dft_lie_higher_by_eV": [0.0], "bonded_neighbours_Å": {"Ca16": "F67 2.30, F86 2.33, F87 2.33, F65 2.36, F84 2.36, F64 2.39, O111 2.35, C109 3.07"}, "bonds_that_tie_it_to_the_surface_Å": {"Ca16": [2.3, 2.33, 2.33, 2.36, 2.36, 2.39]}, "ligands'_bonds_to_metal_atoms_Å": ["CH₃COO: O108–Ca16 3.08, O108–Ca33 2.42, O108–Ca36 2.42, O111–Ca16 2.35"], "rise_from_its_starting_place_Å": 0.07, "bader_charges_e": {"Ca16": 1.69, "O108": -1.35, "O111": -1.28, "sum over the ligands": -0.84}, "gap_eV": {"r²SCAN+rVV10": 5.8, "HSE06-D3(BJ)": 6.76}, "band_edges_from_the_vacuum_eV": {"r²SCAN+rVV10": {"highest_filled": -6.73, "lowest_empty": -0.93}, "HSE06-D3(BJ)": {"highest_filled": -7.67, "lowest_empty": -0.9}}, "dipole_e_Å": 0.04, "positions_Å": "Ca16 10.03 9.45 13.12; Ca33 9.95 13.48 13.04; Ca36 6.57 11.53 13.04; F64 9.97 9.54 10.72; F65 7.81 9.67 12.35; F67 11.09 7.60 12.25; F84 10.94 11.48 12.35; F86 8.84 7.56 13.79; F87 12.25 9.53 13.79; O108 8.60 11.91 14.30; C109 8.97 11.26 15.35; C110 8.60 11.87 16.68; O111 9.59 10.19 15.30; H112 7.52 11.93 16.76; H113 8.97 12.90 16.73; H114 9.01 11.29 17.50"}, {"state": "CH₃COOH", "formula": "C₂H₄O₂", "bonded_neighbours_Å": {"H1": "O2 0.97"}, "bader_charges_e": {"H1": 0.59, "O5": -1.23}}, {"state": "HF", "formula": "HF", "bonded_neighbours_Å": {"H1": "F2 0.92"}, "bader_charges_e": {"H1": 0.72, "F2": -0.72}}, {"state": "the surface without its Ca atom and 2 F", "formula": "Ca₃₅F₇₀", "other_starts_relaxed_by_dft_lie_higher_by_eV": [0.26, 0.45], "bonded_neighbours_Å": {"F64": "Ca30 2.25, Ca35 2.25, Ca14 2.38", "F63": "Ca14 2.24, Ca31 2.25, Ca15 2.25", "F66": "Ca21 2.21, Ca23 2.29, Ca15 2.33", "F83": "Ca32 2.21, Ca33 2.29, Ca31 2.33", "F93": "Ca33 2.21, Ca23 2.21", "Ca23": "F93 2.21, F66 2.29, F84 2.37, F37 2.38, F44 2.39, F48 2.43, F86 2.49", "Ca33": "F93 2.21, F83 2.29, F85 2.37, F72 2.38, F44 2.39, F70 2.43, F92 2.49", "Ca35": "F71 2.22, F64 2.25, F74 2.26, F87 2.30, F78 2.31, F90 2.33"}, "gap_eV": {"r²SCAN+rVV10": 6.36, "HSE06-D3(BJ)": 7.39}, "dipole_e_Å": 0.2, "positions_Å": "Ca23 -0.04 7.70 13.10; Ca33 -0.04 11.45 13.10; Ca35 6.43 11.42 12.96; F63 9.95 9.58 10.56; F64 7.56 9.57 12.35; F66 -2.18 7.48 12.32; F83 -2.18 11.68 12.31; F93 -0.58 9.58 14.14"}, {"state": "CaF(CH₃COO)", "formula": "CaC₂H₃O₂F", "bonded_neighbours_Å": {"Ca1": "F2 1.98, O6 2.27, O3 2.27, C4 2.60"}, "bader_charges_e": {"Ca1": 1.65, "F2": -0.82, "O3": -1.3, "O6": -1.3}, "homo_lumo_gap_eV": {"r²SCAN+rVV10": 5.57, "HSE06-D3(BJ)": 6.27}, "positions_Å": "Ca1 9.49 7.93 10.47; F2 9.70 7.61 12.41; O3 8.16 9.03 8.99; C4 8.11 7.98 8.27; C5 7.32 8.02 6.99; O6 8.72 6.92 8.59; H7 6.53 8.76 7.05; H8 8.00 8.30 6.18; H9 6.92 7.03 6.76"}, {"state": "CaF₂", "formula": "CaF₂", "bonded_neighbours_Å": {"Ca1": "F3 1.98, F2 1.98"}, "bader_charges_e": {"Ca1": 1.65, "F3": -0.82}}]}, "run_times": ["r²SCAN+rVV10 relaxation in our DFT code, with the learned potential PET-MAD choosing the steps, 9 runs (105 to 114 atoms): 29 to 96 s each on 16 vCPUs (AMD EPYC).", "r²SCAN+rVV10 single point in our DFT code, with a search for lower electronic states, 9 runs (105 to 114 atoms): 48 to 107 s each on 16 vCPUs (AMD EPYC).", "search for low forms with the learned potential PET-MAD and D3(BJ), 5 runs (105 to 114 atoms): 1,294 to 3,940 s each on 16 vCPUs (AMD EPYC, Intel Xeon).", "search for low forms with the learned potential PET-MAD and D3(BJ) (108 atoms): 2,636 s on 32 vCPUs (AMD EPYC).", "rev-vdW-DF2 single point in our DFT code, with a search for lower electronic states, 4 runs (105 to 114 atoms): 33 to 53 s each on 16 vCPUs (AMD EPYC).", "RPBE single point in our DFT code, with a search for lower electronic states, 4 runs (105 to 114 atoms): 28 to 38 s each on 16 vCPUs (AMD EPYC).", "HSE06-D3(BJ) single point in our DFT code, with a search for lower electronic states (108 atoms): 13 s on one H100.", "ωB97M-V single point in our DFT code, with a search for lower electronic states, 3 runs (105 to 108 atoms): 31 to 35 s each on one H200.", "HSE06-D3(BJ) single point in our DFT code, with a search for lower electronic states, 3 runs (105 to 114 atoms): 15 to 19 s each on one H200.", "ωB97M-V single point in our DFT code, with a search for lower electronic states (114 atoms): 53 s on one H100.", "search for a molecule's low forms with the learned potential OrbMol-v2, 4 runs (2 to 9 atoms): 8 to 20 s each on 8 vCPUs (AMD EPYC, Intel Xeon).", "r²SCAN+rVV10 relaxation of a molecule in our DFT code, with the learned potential OrbMol-v2 choosing the steps, 4 runs (2 to 9 atoms): 12 to 38 s each on 16 vCPUs (AMD EPYC).", "r²SCAN+rVV10 single point of a molecule in our DFT code, with a search for lower electronic states, 4 runs (2 to 9 atoms): 32 to 50 s each on 8 vCPUs (AMD EPYC).", "rev-vdW-DF2 single point of a molecule in our DFT code, with a search for lower electronic states, 4 runs (2 to 9 atoms): 18 to 40 s each on 8 vCPUs (AMD EPYC).", "RPBE single point of a molecule in our DFT code, with a search for lower electronic states, 4 runs (2 to 9 atoms): 9 to 19 s each on 8 vCPUs (AMD EPYC).", "HSE06-D3(BJ) single point of a molecule in our DFT code, with a search for lower electronic states, 3 runs (2 to 8 atoms): 19 to 28 s each on 8 vCPUs (AMD EPYC).", "ωB97M-V single point of a molecule in our DFT code, with a search for lower electronic states, 3 runs (2 to 8 atoms): 57 to 117 s each on 8 vCPUs (AMD EPYC).", "HSE06-D3(BJ) single point of a molecule in our DFT code, with a search for lower electronic states (9 atoms): 14 s on one H200.", "ωB97M-V single point of a molecule in our DFT code, with a search for lower electronic states (9 atoms): 24 s on one H100.", "r²SCAN+rVV10 single point of the bulk crystal in our DFT code, with a search for lower electronic states (3 atoms): 4 s on 16 vCPUs (AMD EPYC).", "rev-vdW-DF2 single point of the bulk crystal in our DFT code, with a search for lower electronic states (3 atoms): 3 s on 16 vCPUs (AMD EPYC).", "RPBE single point of the bulk crystal in our DFT code, with a search for lower electronic states (3 atoms): 4 s on 16 vCPUs (AMD EPYC).", "HSE06-D3(BJ) single point of the bulk crystal in our DFT code, with a search for lower electronic states (3 atoms): 34 s on 16 vCPUs (AMD EPYC).", "ωB97M-V single point of the bulk crystal in our DFT code, with a search for lower electronic states (3 atoms): 17 s on one H200."]}